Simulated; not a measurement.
{"formula": "Mg4ZnO5", "space_group": "C2/m", "property": "electronic permittivity and Born charges", "method": {"name": "HSE06 perturbation theory, with the ions held, on the structure from r²SCAN", "program": "dft", "known_error": "In our tests of HSE06 on 19 crystals without moments, the electronic permittivity was typically 2% from the measured one, and at worst 35% too low."}, "notes": ["The indices and the reflectance, at normal incidence, hold well below the gap and above the vibrations, and the polarisability is by Clausius and Mossotti's relation. A single permittivity is a mean over directions, and the single index and the reflectance follow from the mean electronic permittivity. The principal indices are listed lowest first, and the birefringence is their spread.", "Tensors have x along a and y in the plane of a and b, and a Born tensor is that of the atom at its site's listed position, with a row for each direction of the field. An element's sites are numbered in the structure's order.", "The structure's stability wasn't tested in HSE06.", "The remaining notes are on the crystal's structure and ground state.", "The gap in r²SCAN is typically 20 to 30% too narrow, by our tests."], "structure": {"cell": {"a": 9.89, "b": 2.984, "c": 7.304, "beta": 119.53}, "sites": [["Mg", "4i", 0.2017, 0, 0.7996], ["Mg", "4i", 0.4016, 0, 0.602], ["Zn", "2a", 0, 0, 0], ["O", "2c", 0, 0, 0.5], ["O", "4i", 0.2013, 0, 0.303], ["O", "4i", 0.3974, 0, 0.1022]], "relaxed_in": "r²SCAN", "starting_structure": "a calculated one from the Alexandria database"}, "values": {"electronic_permittivity": 3.22, "refractive_index": 1.79, "principal_refractive_indices": [1.791, 1.794, 1.795], "birefringence": 0.004, "reflectance_below_the_gap": 0.081, "electronic_polarisability_Å3_per_formula_unit": 9.51, "electronic_permittivity_tensor": [[3.21, 0, 0], [0, 3.22, 0], [0, 0, 3.22]], "born_charges_e": [{"site": "Mg1", "mean": 2.03, "tensor": [[2.13, 0, 0.01], [0, 2.01, 0], [0.01, 0, 1.96]]}, {"site": "Mg2", "mean": 2.03, "tensor": [[1.96, 0, -0.03], [0, 2.0, 0], [-0.02, 0, 2.12]]}, {"site": "Zn", "mean": 2.22, "tensor": [[2.15, 0, 0.05], [0, 2.33, 0], [0.04, 0, 2.18]]}, {"site": "O1", "mean": -2.04, "tensor": [[-2.02, 0, 0.07], [0, -2.01, 0], [-0.04, 0, -2.09]]}, {"site": "O2", "mean": -2.06, "tensor": [[-2.01, 0, -0.11], [0, -1.96, 0], [-0.09, 0, -2.2]]}, {"site": "O3", "mean": -2.1, "tensor": [[-2.15, 0, 0.07], [0, -2.21, 0], [0.1, 0, -1.93]]}]}, "ground_state": {"method": "r²SCAN", "program": "dft", "energy_above_hull_meV_per_atom": 18, "magnetic_order": "none"}, "run_times": {"this_property": ["HSE06 single point (10 atoms, 30 k-points): 7 s on 16 vCPUs (AMD EPYC).", "HSE06 DFPT permittivity and Born charges with their ground state, 2 runs (10 atoms): 2.1 min (30 k-points) and 3.0 min (108 k-points) on 16 vCPUs (AMD EPYC).", "Together these used 85 vCPU-minutes."]}}